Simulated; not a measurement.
{"formula": "V4SbSe8", "space_group": "I-4m2", "property": "relaxed structure and formation energy", "method": {"name": "r²SCAN", "program": "dft", "known_error": "On magnetic metals in our tests, it missed measured formation enthalpies by 0.08 eV per atom and volumes by 2% on average. Its competing phases and elements may have used any of our builds. Put on one zero, their energies agreed within 0.13 meV per atom in nine of ten, but about one magnetic run in fifty ended in another state."}, "notes": ["A learned potential took the relaxation's first steps, and DFT finished it. No distortion of lower symmetry was looked for, except any that an order of spins or orbitals brings, so the crystal may be unstable against one.", "The values with spin–orbit coupling rest on a further run, with no atom moved and the spins started along c. All the others leave it out.", "The hull is built from a list of measured and predicted phases of these elements, in the same method. Most of those were relaxed by a learned potential and then loosely by DFT, which in a few left the potential's cell as it was.", "In our tests the cohesive energies of 22 transition metals missed by 0.4 eV per atom on average, and a compound carries its elements' errors in proportion.", "The states at the Fermi level are averaged over about 0.1 eV.", "A label such as Se1 counts that element's sites, in the structure's order.", "The formation energy is relative to bcc V, rhombohedral Sb and trigonal Se.", "Our list of phases has no other structure of this formula, so none was compared.", "Without a U, r²SCAN can turn an insulating sulfide or selenide with moments into a metal, as r²SCAN did GaV₄S₈ in our tests, though most such metals had no gap in HSE06 either.", "r²SCAN can give a metal moments that are too large, or that the real one lacks, and can choose the wrong order."], "values": {"formation_energy_eV_per_atom": -0.802, "energy_above_hull_meV_per_atom": 39, "cohesive_energy_eV_per_atom": 3.99, "band_gap_eV": 0.0, "states_at_fermi_level_per_eV_per_atom": 0.27, "unenhanced_sommerfeld_coefficient_mJ_per_K2_per_mol_of_atoms": 0.64, "density_g_per_cm3": 5.33, "volume_Å3_per_atom": 22.96, "magnetic_order": "ferromagnetic", "kind_of_order_is_decided_in_this_method": true, "net_moment_μB_per_formula_unit": 7.84, "formation_energy_with_spin_orbit_eV_per_atom": -0.801, "band_gap_with_spin_orbit_eV": 0.0, "states_at_fermi_level_with_spin_orbit_per_eV_per_atom": 0.27, "dimensions_of_bonding": 3, "is_polar": false, "nearest_neighbours_Å": {"V–Se": 2.42, "Sb–Se": 2.64}, "neighbours": {"V": "6 Se at 2.42 to 2.70 Å and 2 V at 3.21 Å [VSe₆ octahedron, uneven bonds, angles 73 to 99°]", "Sb": "4 Se at 2.64 Å [SbSe₄ tetrahedron]", "Se1": "3 V (1 at 2.42 and 2 at 2.51 Å)", "Se2": "1 Sb at 2.64 Å and 3 V (2 at 2.66 and 1 at 2.70 Å)"}, "lowest_mixture_of_other_formulas": [{"formula": "V5Se8", "space_group": "C2/m", "share_of_atoms": 0.586, "formation_energy_eV_per_atom": -0.98, "structure_is_from": "the Materials Project"}, {"formula": "VSbSe3", "space_group": "Pnma", "share_of_atoms": 0.385, "formation_energy_eV_per_atom": -0.656, "structure_is_by_analogy": true}, {"formula": "V2Se9", "space_group": "C2/c", "share_of_atoms": 0.029, "formation_energy_eV_per_atom": -0.478, "structure_is_from": "the Materials Project"}], "energy_above_that_mixture_meV_per_atom": 39}, "structure": {"cell": {"a": 7.605, "c": 10.323}, "sites": [["V", "8i", 0.2257, 0, 0.3983], ["Sb", "2a", 0, 0, 0], ["Se", "8i", 0.2376, 0, 0.633], ["Se", "8i", 0.2897, 0, 0.1408]], "relaxed_in": "r²SCAN", "before_relaxation": {"source": "a calculated one from the Alexandria database", "space_group": "F-43m", "cell": {"a": 10.441}, "sites": [["V", "16e", 0.399, 0.399, 0.399], ["Sb", "4a", 0, 0, 0], ["Se", "16e", 0.1457, 0.1457, 0.1457], ["Se", "16e", 0.6294, 0.6294, 0.6294]]}}, "notes_on_the_results": {"notes": ["The crystal's relaxation began in space group F-43m with 13 atoms in the primitive cell, and didn't keep that symmetry.", "Through its 6 Se, V shares edges with 6 V, and corners with 3 Sb. Through its 4 Se, Sb shares corners with 12 V.", "The starting structure's symmetry leaves electrons in a partly filled degenerate level, so strains that split it were tried too, and led to this state."]}, "run_times": {"relaxation_and_ground_state": ["The learned potential PET-OMat, first guess at the structure, which DFT may not use (13 atoms): 8 s on 4 vCPUs (Intel Xeon).", "r²SCAN single point, 14 runs (13 atoms): from 14 s (6×6×6 k-mesh, light settings) to 57 s (4×4×4 k-mesh, spin-polarised, light settings) on 4 vCPUs, summing to 6.0 min.", "r²SCAN single point, 15 runs (spin-polarised): from 13 s (26 atoms, 108 k-points, light settings) to 61 s (13 atoms, 7×7×7 k-mesh) on 16 vCPUs, summing to 6.9 min.", "r²SCAN relaxation, 7 runs (spin-polarised): from 19 s (13 atoms, 5×5×5 k-mesh, 7 steps) to 47 s (26 atoms, 64 k-points, 7 steps) on 16 vCPUs, summing to 4.2 min.", "r²SCAN single point with band energies (13 atoms, 7×7×7 k-mesh, bands at 94 k-points, spin-polarised): 46 s on 16 vCPUs (AMD EPYC).", "r²SCAN single point with density of states (13 atoms, 75 k-points, 600-point k-mesh for the density of states, spin-polarised): 23 s on 16 vCPUs (AMD EPYC).", "r²SCAN+SOC single point with density of states (13 atoms, 75 k-points, 600-point k-mesh for the density of states): 53 s on 16 vCPUs (AMD EPYC).", "Together these used 3.9 vCPU-hours."]}}